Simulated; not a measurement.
{"formula": "PrNdGeI2", "space_group": "P3m1", "property": "band gap", "method": {"name": "HSE06, without phonons or spin–orbit coupling", "program": "our DFT code", "known_error": "We have no test on a narrow gap among heavy atoms with 4f electrons in the core, and in our tests on 56 compounds of Tl, Pb or Bi, HSE06 without spin–orbit coupling missed the measured gap by 0.5 eV on average, and was usually too wide."}, "notes": ["Spin–orbit coupling, which is left out, may narrow or close this gap.", "In our tests on 207 iodides, it took 0.2 eV off the gap in the median, and up to 0.5.", "Real 4f levels can lie within the gap, and absorb light below it.", "The gap with spin–orbit coupling isn't calculated, since our PAW files with 4f electrons in the core are only scalar-relativistic.", "The remaining notes are on the crystal's structure and ground state.", "Pr and Nd are calculated as trivalent, with their 4f electrons held in the core, so those moments and levels are left out. Their PAW files are pslibrary's, regenerated with an added f projector that was set by agreement with VASP.", "Nd is really divalent in salts such as its diiodide, but is held trivalent here. So this crystal may really lie above a mixture that holds Nd²⁺."], "caution": "The crystal's structure or ground state is in some doubt; see the notes after the results.", "structure": {"cell": {"a": 4.367, "c": 10.814}, "sites": [["Pr", "1a", 0, 0, 0], ["Nd", "1b", "1/3", "2/3", 0.3043], ["Ge", "1c", "2/3", "1/3", 0.1534], ["I", "1a", 0, 0, 0.4923], ["I", "1b", "1/3", "2/3", 0.809]], "relaxed_in": "r²SCAN+rVV10", "starting_structure": "a calculated one from the Open Quantum Materials Database"}, "values": {"band_gap_eV": 0.41, "gap_type": "indirect", "valence_top_at": "Γ", "conduction_bottom_at": "M", "least_direct_gap_eV": 0.69, "least_direct_gap_at": "M", "band_gap_with_spin_orbit_eV": null}, "ground_state": {"method": "r²SCAN+rVV10", "program": "our DFT code", "energy_above_hull_meV_per_atom": 2, "band_gap_eV": 0.25, "magnetic_order_without_4f_moments": "none"}, "notes_on_the_results": {"notes": ["The remaining notes are on the crystal's structure and ground state.", "A further run in VASP shows that spin–orbit coupling may open, close or invert a gap in the ground state."]}, "run_times": {"this_property": ["Our DFT code, HSE06 single point (5 atoms, 72 k-points): 24 s on 16 vCPUs (Intel Xeon).", "Our DFT code, HSE06 single point with band energies (5 atoms, 72 k-points, bands at 5 k-points): 69 s on 16 vCPUs (Intel Xeon).", "Together these used 25 vCPU-minutes."]}}